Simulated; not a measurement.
{"formula": "Ba3TiTa2O9", "space_group": "P-1", "property": "relaxed structure and formation energy", "method": {"name": "r²SCAN+U (U = 1.4 eV on Ti)", "program": "dft", "known_error": "On oxides and halides with a U in our tests, it missed measured formation enthalpies by 0.03 eV per atom and volumes by 1% on average. Its competing phases and elements may have used one too. Put on one zero, their energies agreed within 0.13 meV per atom in nine of ten, but about one magnetic run in fifty ended in another state."}, "notes": ["A learned potential took the relaxation's first steps, and DFT finished it. No distortion of lower symmetry was looked for, except any that an order of spins or orbitals brings, so the crystal may be unstable against one.", "The values with spin–orbit coupling rest on a further run, with no atom moved and the spins started along c. All the others leave it out.", "The hull is built from a list of measured and predicted phases of these elements, in the same method. Most of those were relaxed by a learned potential and then loosely by DFT, which in a few left the potential's cell as it was.", "The energies of the metals with a U, and of O₂, F₂ and Cl₂, each have a shift that is fitted to measured formation enthalpies.", "A label such as Ba1 counts that element's sites, in the structure's order.", "The formation energy is relative to bcc Ba, Ti's fitted energy, bcc Ta and O₂'s fitted energy.", "r²SCAN+U can choose the wrong magnetic order, or give one to a crystal that really has none.", "A U can give moments to a compound with one d electron that really has none, as it does the metal SrVO₃, and VO₂, whose ions really pair.", "With a U, an order of the d orbitals can distort a crystal far more than it really does."], "caution": "Some of these results are doubtful; see the notes after them.", "values": {"formation_energy_eV_per_atom": -3.351, "energy_above_hull_meV_per_atom": 3, "band_gap_eV": 0.0, "states_at_fermi_level_per_eV_per_atom": 0.04, "unenhanced_sommerfeld_coefficient_mJ_per_K2_per_mol_of_atoms": 0.08, "density_g_per_cm3": 7.74, "volume_Å3_per_atom": 13.82, "magnetic_order": "antiferromagnetic", "kind_of_order_is_decided_in_this_method": true, "net_moment_μB_per_formula_unit": 0.0, "formation_energy_with_spin_orbit_eV_per_atom": -3.349, "band_gap_with_spin_orbit_eV": 0.0, "states_at_fermi_level_with_spin_orbit_per_eV_per_atom": 0.03, "dimensions_of_bonding": 3, "is_polar": false, "nearest_neighbours_Å": {"Ta–O": 1.94, "Ti–O": 2.12, "Ba–O": 2.88}, "neighbours": {"Ba1 and Ba2": "12 O at 2.88 to 2.93 Å [BaO₁₂ cuboctahedron]", "Ti": "6 O (4 at 2.12 and 2 at 2.15 Å) [TiO₆ octahedron]", "Ta": "6 O at 1.94 to 2.09 Å [TaO₆ octahedron]", "O1, O2 and O3": "2 Ta at 2.07 to 2.09 Å (180° apart) and 4 Ba at 2.89 to 2.93 Å", "O4, O5 and O6": "1 Ta at 1.94 to 1.95 Å, 1 Ti at 2.12 to 2.15 Å (Ta–O–Ti 177 to 178°) and 4 Ba at 2.88 to 2.93 Å"}, "shortest_distances_of_other_pairs_Å": {"Ba–Ta": 3.48, "Ba–Ti": 3.52}, "lowest_mixture_of_other_formulas": [{"formula": "Ba2TiTaO6", "space_group": "Immm", "share_of_atoms": 0.667, "formation_energy_eV_per_atom": -3.394, "structure_is_from": "OQMD"}, {"formula": "Ba5Ta4O15", "space_group": "P-3m1", "share_of_atoms": 0.32, "formation_energy_eV_per_atom": -3.408, "structure_is_from": "the Materials Project"}, {"formula": "Ta", "space_group": "P-42_1m", "share_of_atoms": 0.013, "formation_energy_eV_per_atom": -0.01, "lies_below_the_elements_reference": true, "structure_is_from": "the Materials Project"}], "energy_above_that_mixture_meV_per_atom": 3}, "structure": {"cell": {"a": 5.787, "b": 5.792, "c": 7.114, "alpha": 90.23, "beta": 90.3, "gamma": 119.65}, "sites": [["Ba", "1a", 0, 0, 0], ["Ba", "2i", 0.3349, 0.671, 0.3369], ["Ti", "1b", 0, 0, 0.5], ["Ta", "2i", 0.3327, 0.6654, 0.8265], ["O", "1c", 0, 0.5, 0], ["O", "1d", 0.5, 0, 0], ["O", "1e", 0.5, 0.5, 0], ["O", "2i", 0.1701, 0.3418, 0.6755], ["O", "2i", 0.17, 0.8271, 0.6744], ["O", "2i", 0.3465, 0.174, 0.3243]], "relaxed_in": "r²SCAN+U (U = 1.4 eV on Ti)", "before_relaxation": {"source": "a calculated one from the Open Quantum Materials Database", "space_group": "P-3m1", "cell": {"a": 5.762, "c": 7.07}, "sites": [["Ba", "1a", 0, 0, 0], ["Ba", "2d", "1/3", "2/3", 0.3376], ["Ti", "1b", 0, 0, 0.5], ["Ta", "2d", "1/3", "2/3", 0.8277], ["O", "3e", 0.5, 0, 0], ["O", "6i", 0.1676, 0.8324, 0.6684]]}}, "notes_on_the_results": {"notes": ["The states at the Fermi level are averaged over about 0.1 eV. Its bands overlap so little that this average may be what gives it most of them, so they and the Sommerfeld coefficient are only rough.", "The crystal's structure is within 0.1 Å of space group P-3m1.", "The crystal's relaxation began in space group P-3m1 with 15 atoms in the primitive cell, and didn't keep that symmetry.", "Through its 12 O, Ba1 shares faces with 6 Ba, 2 Ti and 6 Ta, and corners with 12 Ba. Through its 12 O, Ba2 shares faces with 6 Ba, 3 Ti and 5 Ta, and corners with 12 Ba. Through its 6 O, Ti shares faces with 8 Ba, and corners with 6 Ta. Through its 6 O, Ta shares faces with 8 Ba, and corners with 3 Ti and 3 Ta (Ta–O–Ta 180°).", "Another structure of this formula, one from OQMD in space group C2/m, is level with the crystal, and has nearly the same volume.", "Against the structure on which the magnetic orders were first compared, the lowest one's relaxation strains the crystal by up to 1.0% and shifts atoms by up to 0.06 Å.", "Occupations of the d shells' natural orbitals, out of 1 for each spin, with U = 1.4 eV on Ti: Ti, majority 0.82, 0.80, 0.17, 0.16, 0.09 and minority 0.16, 0.15, 0.08, 0.07 × 2.", "The electrons with a U may settle in several states, and this is the lowest that a search found in this cell. The orbitals with a U have less symmetry than the starting structure, and the atoms were free to follow.", "Any gap is under 0.05 eV, as the valence and conduction bands touch or nearly do.", "With spin–orbit coupling it has no gap, as the valence and conduction bands touch. Without it there is none, as they touch.", "The crystal comes out as a metal with its U, which suits insulators: a U favours moments, and an order of charges or orbitals that would open a gap can be missed."]}, "run_times": {"relaxation_and_ground_state": ["The learned potential PET-MAD, first guess at the structure, which DFT may not use (15 atoms): 15 s on 4 vCPUs (AMD EPYC).", "r²SCAN+U single point, 5 runs (15 atoms): from 13 s (144 k-points, light settings) to 19 s (4×4×4 k-mesh, spin-polarised) on 4 vCPUs (AMD EPYC), summing to 81 s.", "r²SCAN+U single point, 15 runs (spin-polarised): from 11 s (15 atoms, 144 k-points, light settings) to 58 s (30 atoms, 240 k-points) on 16 vCPUs (AMD EPYC), summing to 5.3 min.", "r²SCAN+U search for the lowest filling of the orbitals, 3 runs (spin-polarised, light settings): from 82 s (15 atoms, 18 k-points) to 3.5 min (30 atoms, 8 k-points) on 4 vCPUs (AMD EPYC), summing to 7.1 min.", "r²SCAN+U relaxation, 12 runs: from 20 s (15 atoms, 192 k-points, 7 steps) to 9.5 min (30 atoms, 240 k-points, spin-polarised, 12 steps) on 16 vCPUs (AMD EPYC), summing to 24 min.", "r²SCAN+U single point (30 atoms, 12 k-points, spin-polarised, light settings): 28 s on 16 vCPUs (AMD EPYC).", "r²SCAN+U single point with band energies, 2 runs (30 atoms, 240 k-points, spin-polarised): 63 s (bands at 30 k-points) and 4.7 min (bands at 344 k-points) on 16 vCPUs (AMD EPYC).", "r²SCAN+U single point with density of states (30 atoms, 60 k-points, 480-point k-mesh for the density of states, spin-polarised): 97 s on 16 vCPUs (AMD EPYC).", "r²SCAN+U+SOC single point with density of states (30 atoms, 60 k-points, 480-point k-mesh for the density of states): 30 min on 16 vCPUs (AMD EPYC).", "r²SCAN+U+SOC single point with band energies (30 atoms, 60 k-points, bands at 13 k-points): 10 min on 16 vCPUs (AMD EPYC).", "Together these used 21 vCPU-hours."]}}